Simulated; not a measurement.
{"series": "Selective deposition: Ru(EtCp)₂ [bis(ethylcyclopentadienyl)ruthenium], after each inhibitor, on two surfaces. The first is bare Ru(0001), and the second is amorphous TiO₂ with 4.1 OH per nm²", "what_changes": "the inhibitor", "about": "These values are gathered from the members' own records, and the series may have further members that aren't given here. A pair of members is compared in the methods that have both. The methods disagree on it if two put it in opposite orders, each by more than any stated margin, and it's otherwise too close to tell if one is within that margin. Signs are counted likewise. A percentage is null where the mean size is within the margin. Agreement between methods doesn't show that they're right.", "quantities": [{"quantity": "the inhibitor's binding energy on the first clean surface less that on the second, in eV, which is negative where the first binds it more strongly", "methods_and_checks": ["Plane-wave PAW DFT, on periodic slabs. Learned potentials quenched any glass and proposed the poses and paths, and r²SCAN+rVV10 refined the lowest, so it gives the structures, bond lengths and charges. The other functionals' energies are single points on those structures, with hybrids only where the slab has a gap. A lower pose or path may exist, and only a few sorts of first reaction were searched. This method's transition states missed our check against measurements: r²SCAN+rVV10 put 18 of 19, mostly of small molecules on silicon and metals, lower against the gas than experiments do, and was off by 0.38 eV on average (76% of their mean size, or 3.7 decades in a rate at 250 °C), and rev-vdW-DF2 by 0.30 eV (59%). A second check judged r²SCAN+rVV10's mean errors by pass marks that we fixed beforehand. Its measurements are mostly of small molecules, and its desorptions mostly of weakly bound ones, near 200 K. The 55 free-energy barriers to desorption from metals were 22% off, mostly too high, which passes, but is no better than guessing one value for all (rev-vdW-DF2 was 30% off, mostly too low, and misses). Without Au and Ag r²SCAN+rVV10's error is 32%, which would miss. The 31 on bare oxides and graphite were 18% off, which passes (rev-vdW-DF2 was 29% off, and misses). The 20 prefactors of desorption were 1.5 decades off, mostly too high, which only just passes, but is no better than guessing one value for all. The 16 free-energy barriers to a first reaction on metals were 26% off, mostly too low, which misses (rev-vdW-DF2 was 26% off, mostly too low, and misses). The 14 free-energy barriers to a layer's decomposition on metals were 51% off, mostly too high, which misses, and is no better than guessing one value for all (rev-vdW-DF2 was 50% off, and misses). The worst was four times too high, in a perfect layer that left its fragments no free site, and 3 more layers gave no value. The 10 chances that a precursor reacts at a collision were 4.2 decades off, too high in 8, which misses, and is no better than guessing one value for all (rev-vdW-DF2 was 4.0 decades off, too high in 8, and misses). About half of those references are our estimates from the dose that saturates a face, whereas the calculation is for its best site. The 12 chances that H₂ or CH₄ reacts at a collision with a metal were 1.6 decades off, too high in 12, which passes (rev-vdW-DF2 was 1.0 decades off, too high in 10, and passes). The 43 full layers' densities were 27% off, which misses. On metals the outcome was right for 42 of 43 molecules that react on heating, and 18 of 27 that leave whole, which misses. Another 5 of its slowest cases hadn't ended. No rate was checked for a precursor of Mo, Ru or Hf, on a native oxide, or for any precursor on a layer. These are calculated steps on ideal slabs, and no forecast of whether or where a film grows, even where the methods agree. A rule that we built on such steps called 22 of 50 published cases of selective deposition rightly (44%), where always saying “no selectivity” gets 25."], "members": [{"member": "AcOH [acetic acid]", "r²SCAN+rVV10": 0.24, "rev-vdW-DF2": 0.25, "optB88-vdW": 0.33}, {"member": "BuSH [butanethiol]", "r²SCAN+rVV10": -0.97, "rev-vdW-DF2": -0.79, "optB88-vdW": -0.48}, {"member": "EtOH [ethanol]", "r²SCAN+rVV10": 0.24, "rev-vdW-DF2": 0.26, "optB88-vdW": 0.31}, {"member": "Hacac [acetylacetone (enol)]", "r²SCAN+rVV10": -0.92, "rev-vdW-DF2": -0.71, "optB88-vdW": -0.33}, {"member": "Si(nPr)(OMe)₃ [trimethoxy(propyl)silane]", "r²SCAN+rVV10": -0.47, "rev-vdW-DF2": -0.26, "optB88-vdW": -0.09}, {"member": "SiMe₂(NMe₂)₂ [bis(dimethylamino)dimethylsilane]", "r²SCAN+rVV10": -0.69, "rev-vdW-DF2": -0.48, "optB88-vdW": -0.24}, {"member": "SiMe₃(NMe₂) [(dimethylamino)trimethylsilane]", "r²SCAN+rVV10": -0.23, "rev-vdW-DF2": -0.11, "optB88-vdW": 0.11}, {"member": "aniline", "r²SCAN+rVV10": -2.17, "rev-vdW-DF2": -1.91, "optB88-vdW": -1.39}, {"member": "butanal", "r²SCAN+rVV10": -0.44, "rev-vdW-DF2": -0.32, "optB88-vdW": -0.04}, {"member": "hexyne [3-hexyne]", "r²SCAN+rVV10": -2.63, "rev-vdW-DF2": -2.37, "optB88-vdW": -1.95}, {"member": "pyridine", "r²SCAN+rVV10": -1.4, "rev-vdW-DF2": -1.17, "optB88-vdW": -0.74}]}]}